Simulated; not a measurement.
{"formula": "Mg3Ag2Ga4", "space_group": "C2/m", "property": "Bader charges", "method": {"name": "r²SCAN, with Bader's analysis of the density", "program": "our DFT code", "known_error": "In our tests on over 100 crystals, our DFT code's and VASP's mean charges of an element differed by 0.01 e in the median, and by about 0.3 e at most, in perchlorates, where our DFT code's match a calculation with all the electrons."}, "notes": ["Sites are numbered by element in the order of the structure's list, and are given only where an element's atoms differ by 0.05 e or more.", "A Bader charge is not an oxidation state: in a salt it's usually smaller, and in an alloy it also counts how the atoms share the space.", "Our own script averages the atoms' charges, and gives any maximum of the density on a bond between two like atoms of a non-metal or metalloid to those atoms.", "Electrons between the atoms, as in an electride, count as an atom's unless the density has a maximum there."], "values": {"mean_charges_e": {"Mg": 1.58, "Ag": -1.1, "Ga": -0.63}, "charges_of_unlike_sites_e": {"Ga1": -0.75, "Ga2": -0.52}, "mean_basin_volumes_Å3": {"Mg": 6.8, "Ag": 27.0, "Ga": 22.9}}, "structure": {"cell": {"a": 9.755, "b": 4.297, "c": 8.75, "beta": 115.03}, "sites": [["Mg", "2a", 0, 0, 0], ["Mg", "4i", 0.3174, 0, 0.3758], ["Ag", "4i", 0.411, 0, 0.7419], ["Ga", "4i", 0.0087, 0, 0.3598], ["Ga", "4i", 0.2509, 0, 0.9151]], "relaxed_in": "r²SCAN", "starting_structure": "a calculated one from the Alexandria database"}, "ground_state": {"method": "r²SCAN", "program": "our DFT code", "energy_above_hull_meV_per_atom": 26, "magnetic_order": "none"}, "run_times": {"this_property": ["Our DFT code, r²SCAN single point with Bader charges (9 atoms, 540 k-points): 15 s on 16 vCPUs (AMD EPYC)."]}}